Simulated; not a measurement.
{"series": "Scattering at the faces of Ir (fcc), with half of a further layer, as a strip between two straight steps", "what_changes": "the face", "about": "These values are gathered from the members' own records, and the series may have further members that aren't given here. A pair of members is compared in the methods that have both. The methods disagree on it if two put it in opposite orders, each by more than any stated margin, and it's otherwise too close to tell if one is within that margin. Signs are counted likewise. A percentage is null where the mean size is within the margin. Agreement between methods doesn't show that they're right.", "quantities": [{"quantity": "drift_lost", "methods_and_checks": ["Plane-wave PAW DFT in the DFT code gave the probabilities with which the face reflects each Bloch state at the Fermi level of a half-infinite crystal into each other one. Boltzmann's equation then gave what that costs a current along the face, with the crystal's own band velocities and one mean free path for all states. Nothing is fitted. Structures were relaxed in r²SCAN (with rVV10 under a sheet), in cells about 1 nm wide, but for steps and ordered layers. A learned potential first relaxed any defects and roughness, and annealed or melted any cover that was laid at random, which may have ordered. All methods share those structures. Faces and their endings were chosen by their geometry, and not by their energies. drift_lost is 0 for a face that keeps every electron's velocity along it, and 1 for a diffuse one, and it passes 1 where electrons are turned back. One minus it is the specularity that gives a thick film the same resistivity under Fuchs' boundary condition on this crystal's own Fermi surface. That isn't the one that the free-electron formula would fit, nor the share that keeps its wavevector. The added resistivity times the thickness is for one such face on a film that is much thicker than the mean free path, and doesn't depend on that path. Both are means over the current's directions in the face, unless one is named. A point defect's cross-section is the rise in drift_lost over the flat bare face's, times the area for each defect. The atoms are frozen. Left out are roughness on scales beyond the cell, any conduction by surface states or by a covering layer itself, collisions while an electron lingers at the face, and a thin film's own quantised bands. This method missed its lab check. The main method differed from 14 measured rises in resistivity of thin single-crystal films, of 6 elemental metals, by a factor of 1.8 on average (all too low), with a guessed roughness or cover and the other face diffuse. In the one magnet it was over fourfold too low. It differed from 12 measured effects of covering or roughening a face by a factor of 2.0 on average, and on differences between one metal's covers did hardly better than predicting none. Nearly all of those measurements are from one laboratory. No compound has a firm check. Earlier calculations of scattering at faces missed too. For adsorbates in eight small cells, a cutoff of 570 eV, a thicker slab and a denser self-consistent mesh each moved drift_lost by at most 1.5%, four times the summed k-points by at most 3% (but one bare face's by 7%), and a deeper and finer relaxation by at most 6%. Cells 1.5 times as wide moved it by at most 3% for four rough faces and by +13% for an oxidised one, and raised four lone adsorbates' cross-sections by 0 to 23%. A smearing of 0.2 eV can itself change a face's reflections. Quantum wave packets, in tight-binding models fitted to DFT, were run on wide unrelaxed films 4 to 10 nm thick, with a lifetime of 15 fs. Their rise over the bulk's resistivity was the following multiple of this model's for the same finite film: 1.07 to 1.4 for rough Cu(111) and Cu(100), 1.4 to 1.6 for rough Rh(111), 1.6 to 2.4 for rough Mo(100), 0.8 to 0.9 for flat Cu(111), 1.2 to 1.3 for flat Rh(111), and 1.6 to 1.9 for flat Mo(100). On flat Cu(100) they gave a rise of 2 to 4%, where this model gives under 0.5%."], "members": [{"member": "Ir(111)", "note": "A whole layer of the conductor is 2.22 Å thick. Its steps are about 14.1 Å apart.", "r²SCAN": 0.731, "PBEsol": 0.739, "LAK": 0.72, "PBEsol+SOC": 0.713}, {"member": "Ir(100)", "note": "A whole layer of the conductor is 1.92 Å thick. Its steps are about 13.6 Å apart.", "r²SCAN": 0.546, "PBEsol": 0.551, "LAK": 0.542, "PBEsol+SOC": 0.554}, {"member": "Ir(110)", "note": "A whole layer of the conductor is 1.36 Å thick. Its steps are about 15.4 Å apart.", "r²SCAN": 0.677, "PBEsol": 0.678, "LAK": 0.679, "PBEsol+SOC": 0.663}], "agreement": {"margin": 0.02, "all methods": {"on_each_member's_sign": {"agree": 3, "disagree": 0}, "on_each_pair's_order": {"agree": 3, "disagree": 0}}, "PBEsol against r²SCAN": {"on_each_member's_sign": {"agree": 3, "disagree": 0}, "on_each_pair's_order": {"agree": 3, "disagree": 0}, "mean_difference": 0.00467, "mean_absolute_difference_as_percent_of_the_mean_size": 0.7, "mean_absolute_difference_in_changes_between_members_as_percent_of_their_mean_size": 3.8}, "LAK against r²SCAN": {"on_each_member's_sign": {"agree": 3, "disagree": 0}, "on_each_pair's_order": {"agree": 3, "disagree": 0}, "mean_difference": -0.00433, "mean_absolute_difference_as_percent_of_the_mean_size": 0.9, "mean_absolute_difference_in_changes_between_members_as_percent_of_their_mean_size": 7.0}, "PBEsol+SOC against r²SCAN": {"on_each_member's_sign": {"agree": 3, "disagree": 0}, "on_each_pair's_order": {"agree": 3, "disagree": 0}, "mean_difference": -0.008, "mean_absolute_difference_as_percent_of_the_mean_size": 2.0, "mean_absolute_difference_in_changes_between_members_as_percent_of_their_mean_size": 14.1}}}, {"quantity": "one face's added resistivity times the film's thickness, in µΩ cm nm", "methods_and_checks": ["Plane-wave PAW DFT in the DFT code gave the probabilities with which the face reflects each Bloch state at the Fermi level of a half-infinite crystal into each other one. Boltzmann's equation then gave what that costs a current along the face, with the crystal's own band velocities and one mean free path for all states. Nothing is fitted. Structures were relaxed in r²SCAN (with rVV10 under a sheet), in cells about 1 nm wide, but for steps and ordered layers. A learned potential first relaxed any defects and roughness, and annealed or melted any cover that was laid at random, which may have ordered. All methods share those structures. Faces and their endings were chosen by their geometry, and not by their energies. drift_lost is 0 for a face that keeps every electron's velocity along it, and 1 for a diffuse one, and it passes 1 where electrons are turned back. One minus it is the specularity that gives a thick film the same resistivity under Fuchs' boundary condition on this crystal's own Fermi surface. That isn't the one that the free-electron formula would fit, nor the share that keeps its wavevector. The added resistivity times the thickness is for one such face on a film that is much thicker than the mean free path, and doesn't depend on that path. Both are means over the current's directions in the face, unless one is named. A point defect's cross-section is the rise in drift_lost over the flat bare face's, times the area for each defect. The atoms are frozen. Left out are roughness on scales beyond the cell, any conduction by surface states or by a covering layer itself, collisions while an electron lingers at the face, and a thin film's own quantised bands. This method missed its lab check. The main method differed from 14 measured rises in resistivity of thin single-crystal films, of 6 elemental metals, by a factor of 1.8 on average (all too low), with a guessed roughness or cover and the other face diffuse. In the one magnet it was over fourfold too low. It differed from 12 measured effects of covering or roughening a face by a factor of 2.0 on average, and on differences between one metal's covers did hardly better than predicting none. Nearly all of those measurements are from one laboratory. No compound has a firm check. Earlier calculations of scattering at faces missed too. For adsorbates in eight small cells, a cutoff of 570 eV, a thicker slab and a denser self-consistent mesh each moved drift_lost by at most 1.5%, four times the summed k-points by at most 3% (but one bare face's by 7%), and a deeper and finer relaxation by at most 6%. Cells 1.5 times as wide moved it by at most 3% for four rough faces and by +13% for an oxidised one, and raised four lone adsorbates' cross-sections by 0 to 23%. A smearing of 0.2 eV can itself change a face's reflections. Quantum wave packets, in tight-binding models fitted to DFT, were run on wide unrelaxed films 4 to 10 nm thick, with a lifetime of 15 fs. Their rise over the bulk's resistivity was the following multiple of this model's for the same finite film: 1.07 to 1.4 for rough Cu(111) and Cu(100), 1.4 to 1.6 for rough Rh(111), 1.6 to 2.4 for rough Mo(100), 0.8 to 0.9 for flat Cu(111), 1.2 to 1.3 for flat Rh(111), and 1.6 to 1.9 for flat Mo(100). On flat Cu(100) they gave a rise of 2 to 4%, where this model gives under 0.5%."], "members": [{"member": "Ir(111)", "note": "A whole layer of the conductor is 2.22 Å thick. Its steps are about 14.1 Å apart.", "r²SCAN": 4.29, "PBEsol": 4.34, "LAK": 4.26, "PBEsol+SOC": 4.44}, {"member": "Ir(100)", "note": "A whole layer of the conductor is 1.92 Å thick. Its steps are about 13.6 Å apart.", "r²SCAN": 4.05, "PBEsol": 4.04, "LAK": 4.07, "PBEsol+SOC": 4.26}, {"member": "Ir(110)", "note": "A whole layer of the conductor is 1.36 Å thick. Its steps are about 15.4 Å apart.", "r²SCAN": 4.73, "PBEsol": 4.71, "LAK": 4.82, "PBEsol+SOC": 4.87}], "agreement": {"margin": 0.3, "all methods": {"on_each_member's_sign": {"agree": 3, "disagree": 0}, "on_each_pair's_order": {"agree": 2, "disagree": 0, "too_close_to_tell": 1}}, "PBEsol against r²SCAN": {"on_each_member's_sign": {"agree": 3, "disagree": 0}, "on_each_pair's_order": {"agree": 2, "disagree": 0, "too_close_to_tell": 1}, "mean_difference": 0.00667, "mean_absolute_difference_as_percent_of_the_mean_size": 0.6, "mean_absolute_difference_in_changes_between_members_as_percent_of_their_mean_size": 10.3}, "LAK against r²SCAN": {"on_each_member's_sign": {"agree": 3, "disagree": 0}, "on_each_pair's_order": {"agree": 2, "disagree": 0, "too_close_to_tell": 1}, "mean_difference": 0.0267, "mean_absolute_difference_as_percent_of_the_mean_size": 1.1, "mean_absolute_difference_in_changes_between_members_as_percent_of_their_mean_size": 17.6}, "PBEsol+SOC against r²SCAN": {"on_each_member's_sign": {"agree": 3, "disagree": 0}, "on_each_pair's_order": {"agree": 2, "disagree": 0, "too_close_to_tell": 1}, "mean_difference": 0.167, "mean_absolute_difference_as_percent_of_the_mean_size": 3.8, "mean_absolute_difference_in_changes_between_members_as_percent_of_their_mean_size": 10.3}}}]}